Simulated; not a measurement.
{"material": "amorphous W₅₀B₂₆Ta₂₄", "nominal_atomic_percent": {"B": 26.0, "Ta": 24.0, "W": 50.0}, "how_its_cells_were_made": "The learned potential PET-MAD-S 1.6 cooled 6 melts of about 100 atoms (starting temperature 4500 K) at 120 K/ps, with its pressure corrected to DFT's, to 45% of their starting temperature, and then to 300 K in a few ps. VASP, in r²SCAN at one k-point, without spin, then relaxed each glass's atoms and volume at 0 K. So fast a quench leaves more disorder than a real glass has, and the composition may really crystallise or unmix.", "cell": "Number 6 of 6. One cell's values scatter about the glass's.", "atoms_in_the_cell": {"B": 26, "Ta": 24, "W": 50}, "structure": {"method": "A learned potential's quench, relaxed in r²SCAN by VASP.", "cubic_cell_side_angstrom": 11.238, "positions_angstrom": {"B": [[2.14, 10.82, 10.25], [5.46, 5.35, 9.7], [7.0, 2.62, 5.41], [6.62, 7.56, 5.84], [9.22, 8.75, 0.89], [5.35, 8.86, 10.21], [8.75, 5.39, 5.51], [4.15, 11.06, 3.74], [5.42, 3.0, 4.8], [7.91, 9.1, 8.5], [6.28, 6.39, 7.28], [2.03, 6.43, 8.92], [5.29, 10.29, 0.01], [0.97, 6.42, 2.1], [6.79, 4.79, 2.01], [4.02, 0.72, 7.22], [3.68, 4.12, 1.29], [10.98, 11.08, 3.96], [2.99, 5.14, 11.1], [9.23, 2.64, 2.55], [0.44, 7.75, 6.2], [3.62, 6.31, 3.79], [10.7, 4.09, 10.95], [6.26, 3.97, 10.46], [4.44, 1.39, 8.84], [10.94, 3.97, 3.92]], "Ta": [[6.62, 1.79, 9.83], [4.0, 0.97, 11.21], [6.01, 9.43, 4.32], [2.51, 8.1, 7.4], [7.54, 9.84, 10.91], [1.88, 4.54, 3.46], [10.6, 9.42, 7.61], [8.0, 9.83, 6.18], [8.5, 7.05, 7.27], [0.82, 6.24, 11.05], [4.15, 5.48, 7.86], [8.51, 0.41, 3.87], [1.59, 7.43, 4.18], [9.69, 4.29, 7.34], [11.02, 10.94, 10.3], [10.24, 8.98, 4.66], [3.92, 9.99, 5.96], [9.78, 8.2, 10.06], [3.55, 2.01, 2.81], [0.91, 4.24, 9.06], [2.49, 1.2, 5.35], [8.6, 5.0, 3.21], [3.31, 9.46, 0.6], [6.87, 7.12, 9.73]], "W": [[3.14, 6.52, 1.64], [1.55, 0.57, 1.01], [10.22, 7.42, 2.37], [7.08, 4.46, 8.51], [5.57, 8.44, 7.75], [5.76, 0.75, 5.15], [9.21, 3.02, 4.94], [7.91, 9.23, 2.48], [5.96, 6.84, 3.35], [10.56, 2.04, 0.69], [8.72, 11.22, 8.87], [10.76, 5.89, 4.95], [0.97, 8.67, 1.38], [5.42, 2.65, 7.13], [4.87, 4.5, 3.22], [4.12, 3.51, 9.92], [9.35, 5.48, 9.82], [3.71, 8.66, 3.26], [1.67, 5.59, 6.58], [8.24, 3.81, 0.53], [8.07, 1.81, 7.08], [6.68, 4.85, 5.72], [10.27, 0.61, 5.93], [0.22, 1.91, 3.25], [11.15, 1.72, 7.96], [10.8, 4.63, 1.85], [6.97, 2.67, 3.2], [4.42, 7.01, 5.66], [1.22, 9.87, 5.59], [8.17, 0.98, 1.01], [6.22, 11.12, 7.77], [1.44, 8.68, 9.78], [5.66, 8.3, 1.15], [5.41, 5.55, 0.59], [8.04, 6.65, 1.05], [8.28, 7.36, 4.41], [11.19, 6.75, 8.21], [1.87, 10.65, 3.26], [3.63, 4.06, 5.49], [9.44, 2.62, 9.62], [5.68, 2.82, 1.02], [2.78, 2.75, 7.57], [10.32, 10.57, 1.87], [1.8, 11.06, 7.91], [3.85, 7.18, 10.07], [1.83, 1.75, 9.82], [5.81, 0.08, 2.03], [0.66, 3.24, 5.81], [4.03, 10.25, 9.09], [1.73, 3.4, 0.65]]}}, "density": {"method": "The volume that VASP's r²SCAN gave after the learned potential's quench.", "known_error": "Against 31 measured amorphous metals it was 3% high on average, and its root-mean-square error in a change was 9%.", "g_per_cm3": 16.2}, "resistivity": {"method": "Calculated by the Kubo–Greenwood formula, in r²SCAN without spin, by our plane-wave PAW DFT code, at 500 eV on a shifted 3×3×3 mesh. The formula's delta function is broadened to a half-width of 0.1 eV at 1/e of its height. The conductivity is averaged over the axes. The structure is VASP's relaxed one, with no thermal motion, so the temperature enters only by the Fermi function. Spin–orbit coupling, localisation beyond the cell, and a real sample's impurities, voids and surfaces are left out.", "known_error": "It narrowly missed our bar on 93 measured amorphous metals with under 40% of Mn, Fe and Co. It was about 10% low on average, and the root-mean-square error of the logarithm was 26% (32% among films), against 53% for one constant. By a split made afterwards, the 71 that are based on transition metals give 21% against 28%, with 83% of clearly different pairs in the right order, where our bar is 85%. All ten that measure over 300 µΩ cm came out at 0.4 to 0.7 of that. Only one of the 93 held nitrogen, and none was a boride or phosphide of an early transition metal.", "at_300_k_microohm_cm": 168.0, "at_other_broadenings_microohm_cm": {"0.05 eV": 181.0, "0.2 eV": 170.0, "0.4 eV": 164.0}, "notes_on_the_results": {"cautions": ["Among the checked alloys that were calculated at 100 to 200 µΩ cm, one constant did as well as this method (22%), so a small difference from another such alloy may not be real."]}}, "density_of_states": {"method": "Our sums over the same levels, in r²SCAN without spin, by our plane-wave PAW DFT code, each broadened by exp(−x²/s²) with s = 0.15 eV, and counting both spins.", "known_error": "It wasn't checked against measurements. A measured Sommerfeld coefficient is larger than the bare one, by the electrons' coupling to vibrations and spins.", "at_the_fermi_level_per_ev_and_atom": 0.49}, "run_times": ["r²SCAN ground state and Kubo–Greenwood sums in our DFT code (100 atoms): 166 s on 16 vCPUs (AMD EPYC)."]}